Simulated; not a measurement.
{"formula": "Ca5Al2Bi6", "space_group": "Pbam", "property": "Bader charges", "method": {"name": "r²SCAN+rVV10, with Bader's analysis of the density", "program": "our DFT code", "known_error": "In our tests on over 100 crystals, our DFT code's and VASP's mean charges of an element differed by 0.01 e in the median, and by about 0.3 e at most, in perchlorates, where our DFT code's match a calculation with all the electrons."}, "notes": ["Sites are numbered by element in the order of the structure's list, and are given only where an element's atoms differ by 0.05 e or more.", "A Bader charge is not an oxidation state: in a salt it's usually smaller, and in an alloy it also counts how the atoms share the space.", "Our own script averages the atoms' charges, and gives any maximum of the density on a bond between two like atoms of a non-metal or metalloid to those atoms.", "The values leave out spin–orbit coupling.", "The remaining notes are on the crystal's structure and ground state.", "A crystal with this formula and space group has been made, but this one began from another, predicted structure, and needn't have the same arrangement of atoms.", "Without spin–orbit coupling, the gap in r²SCAN+rVV10 of a compound of Pb, Bi or Po can be far wider than the real one, as it is in PbTe and Bi₂Te₃.", "With spin–orbit coupling a gap in r²SCAN+rVV10 is usually too narrow, so it needn't be nearer the real one than the gap without."], "structure": {"cell": {"a": 12.174, "b": 14.298, "c": 4.57}, "sites": [["Ca", "2a", 0, 0, 0], ["Ca", "4g", 0.0919, 0.2454, 0], ["Ca", "4g", 0.1698, 0.5186, 0], ["Al", "4h", 0.1674, 0.7119, 0.5], ["Bi", "4g", 0.1634, 0.8248, 0], ["Bi", "4h", 0.0313, 0.3973, 0.5], ["Bi", "4h", 0.155, 0.0917, 0.5]], "relaxed_in": "r²SCAN+rVV10", "starting_structure": "a calculated one from the Alexandria database"}, "values": {"mean_charges_e": {"Ca": 1.39, "Al": 1.27, "Bi": -1.58}, "charges_of_unlike_sites_e": {"Bi1": -1.62, "Bi2": -1.3, "Bi3": -1.83}, "mean_basin_volumes_Å3": {"Ca": 15.4, "Al": 14.5, "Bi": 48.6}}, "ground_state": {"method": "r²SCAN+rVV10", "program": "our DFT code", "energy_above_hull_meV_per_atom": 0, "magnetic_order": "none"}, "notes_on_the_results": {"notes": ["The remaining notes are on the crystal's structure and ground state.", "Spin–orbit coupling takes the ground state's density of states at the Fermi level from 0.00 to 0.04 per eV per atom."]}, "run_times": {"this_property": ["Our DFT code, r²SCAN+rVV10 single point with Bader charges (26 atoms, 60 k-points): 36 s on 16 vCPUs (Intel Xeon)."]}}